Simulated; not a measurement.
{"formula": "LaNiRuAs2", "space_group": "P4/nmm", "property": "optical response and colour of a metal", "method": {"name": "r²SCAN", "program": "dft", "known_error": "In our tests on 21 metals, its reflectance near 633 nm missed the measured one by 4 percentage points in the median, but by 19 to 28 in copper, TiN and AuAl₂, and in an earlier test by 38 in VN."}, "notes": ["The spectrum is that of independent particles, without local fields or spin–orbit coupling. The free electrons' damping isn't calculated, but taken as 0.1 eV. The transitions between bands are smeared by 0.1 eV, and their lifetimes, which would smooth peaks and dips, are left out.", "A reflectance is a flat surface's at normal incidence, and the colour is that of its mirror reflection in daylight. They and ε are means over polarisations. The film is free-standing and has that mean ε, and the sunlight is AM1.5G. The sphere is far smaller than the wavelength, and a value for a range is a mean over photon energy. The dip is the lowest clear local minimum from 390 to 750 nm, and its place is only rough.", "r²SCAN misplaces the f levels of La, so the transitions from or to them are unreliable.", "The lowest plasmon is taken as the first energy at which ε₁ rises through zero with an ε₂ under 2, or under 5 if that zero is sharp. The strongest peak of energy loss can lie far higher. Over 8 eV ε₁ often grazes zero, so the plasmon can be many eV wide, and another zero could have counted. Its energy hasn't been tested against measurement."], "structure": {"origin_choice": 2, "cell": {"a": 4.283, "c": 9.594}, "sites": [["La", "2c", 0.25, 0.25, 0.2576], ["Ni", "2c", 0.25, 0.25, 0.6116], ["Ru", "2a", 0.75, 0.25, 0], ["As", "2b", 0.75, 0.25, 0.5], ["As", "2c", 0.25, 0.25, 0.8674]], "relaxed_in": "r²SCAN", "starting_structure": "a guess, made by putting other elements into another crystal's structure, and relaxing or resizing it with learned potentials"}, "values": {"unscreened_plasma_energy_of_free_electrons_eV": 3.58, "least_unscreened_plasma_energy_over_polarisations_eV": 2.75, "polarisation_of_plasmon_and_onset": "across c", "lowest_plasmon_eV": 16.74, "interband_onset_eV": null, "reflectance_percent": {"450 nm": 51, "550 nm": 45, "633 nm": 46, "650 nm": 46}, "permittivity_at_633_nm": {"ε1": 5.7, "ε2": 16}, "dip_in_reflectance": {"wavelength_nm": 570, "reflectance_percent": 44}, "interband_ε2": {"0.5 eV": 30, "0.75 eV": 31, "1 eV": 24, "1.25 eV": 21, "1.5 eV": 20, "2 eV": 16, "3 eV": 13, "5 eV": 9.6}, "colour_CIELAB": {"L*": 74, "a*": 1, "b*": -5, "C*": 5}, "sunlight_absorbed_by_an_opaque_piece_percent": 49, "daylight_through_a_10_nm_film_percent": 26, "width_of_hyperbolic_range_eV": 0.0, "absorption_of_a_small_sphere_in_water_um2_per_um3": {"400 to 700 nm": 14, "700 to 1350 nm": 6.1}, "mean_interband_ε2_from_800_to_2500_nm": 25}, "ground_state": {"method": "r²SCAN", "program": "dft", "energy_above_hull_meV_per_atom": 0, "magnetic_order": "none"}, "notes_on_the_results": {"notes": ["The free electrons' plasma energy is 3.58 eV (3.9 across c and 2.7 along c). The plasmon is given for light polarised across c, where the crystal conducts best. That polarisation's ε₁ first rises through zero at 0.80 eV, but with an ε₂ of 23 that is too damped to count as a plasmon. The lowest zero that is sharp, or has little loss, is the plasmon at 16.74 eV.", "Up to 8 eV, the mean ε₂ of the transitions between bands has local peaks of 19 at 2.6 eV, 14 at 4.1 eV and 7.9 at 7.6 eV. For light polarised across c, the ε₂ of the transitions between bands is already over 1 at 0.3 eV, the lowest energy that is looked at, so no onset is given. A clear window, in which it stays under 1 just above the plasmon, is looked for only where the plasmon lies under 5 eV.", "At 633 nm, depending on the polarisation, it reflects 47% across c and 44% along c, a contrast of 3 points.", "The absorption of a small sphere of it in water has no strong, clear peak between 0.5 and 5 eV, but rises to 50 μm² per μm³ by 5 eV. The sphere's plasmon needs ε₁ near −3.5 and a small ε₂.", "From 4.21 eV to 6.07 eV, ε₁ is negative for one polarisation and positive for another, and that is the widest of several such stretches. But to count as hyperbolic it has to be larger in size than ε₂ in both, and no such range is 0.05 eV wide. Within that stretch it comes nearest at 5.05 eV, where ε is −1.6 + 9.1i across c and 1.8 + 10i along c."]}, "run_times": {"this_property": ["r²SCAN single point with independent-particle optics (10 atoms, 384 k-points, 192-point k-mesh for the optics, 173 bands, k·p interpolation between the k-points): 99 s on 4 vCPUs (AMD EPYC)."]}}